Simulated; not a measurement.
{"formula": "TlBrF2", "space_group": "C2/m", "property": "orbital make-up of the electronic states", "method": {"name": "r²SCAN+rVV10, with Löwdin's projections of the states", "program": "our DFT code", "known_error": "In our tests on 61 crystals, our DFT code and VASP agreed within 0.05 eV on a centre and 1 point on a share nine times in ten, but another choice of orbitals often changes a share by 10 to 60% of itself, and typically moves a centre by 0.1 eV, or by 0.3 for an early metal's d and 0.7 for a metal's p."}, "notes": ["Our DFT code projects the states on free atoms' orbitals, made orthogonal by Löwdin's method, and our own script averages over energy, so counts and shares are approximate.", "A shell's centre is the mean energy of the middle 80% of its filled states, over all its element's atoms, and its marks are the means around their 10% and 90% points. Its count includes its share of the bonds, so a formally empty shell has one too.", "What a shell has below the lowest energy that is counted, as in the 2s bands of N, O and F, is left out, so its count can be short.", "Energies are from the valence-band top, and states are counted down to −12 eV, or −17 for Tl 6s. A shell may have gaps between its marks, so its centre is a mean and needn't be a level. Weight in a distant band can pull a mark far out, and the centre too.", "The shares of the highest filled and the lowest empty state are means over any states that are degenerate with them. Those within 0.3 eV can differ, since a flatter band nearby can outweigh that state.", "The rest of the states lies in shells that aren't named, such as most elements' outer s, or in no orbital, as between the atoms.", "These states are calculated without spin–orbit coupling, which would split Br 4p and Tl 6p.", "The remaining notes are on the crystal's structure and ground state.", "The gap of a halide in r²SCAN+rVV10 is typically 25 to 35% too narrow, by our tests."], "structure": {"cell": {"a": 5.649, "b": 11.596, "c": 5.147, "beta": 95.97}, "sites": [["Tl", "4g", 0, 0.162, 0], ["Br", "4i", 0.2479, 0, 0.2829], ["F", "8j", 0.1958, 0.3001, 0.2249]], "relaxed_in": "r²SCAN+rVV10", "starting_structure": "a calculated one, made by putting other elements into a structure from the Materials Project or the Crystallography Open Database and relaxing it with the learned potential PET-OMat"}, "values": {"filled_shells": {"Tl 6s": {"electrons_per_atom": 0.8, "centre_eV": -5.45, "lower_mark_eV": -7.5, "upper_mark_eV": -3.9}, "Tl 6p": {"electrons_per_atom": 0.7, "centre_eV": -2.94, "lower_mark_eV": -3.8, "upper_mark_eV": -1.2}, "Br 4p": {"electrons_per_atom": 5.1, "centre_eV": -1.3, "lower_mark_eV": -3.7, "upper_mark_eV": -0.2}, "F 2p": {"electrons_per_atom": 5.6, "centre_eV": -2.54, "lower_mark_eV": -4.6, "upper_mark_eV": -1.4}}, "shares_within_0.3_eV_of_the_valence_band_top_percent": {"Br 4p": 93, "F 2p": 4, "Tl 6p": 1, "the rest": 2}, "shares_within_0.3_eV_of_the_conduction_band_bottom_percent": {"Tl 6s": 53, "Br 4p": 23, "F 2p": 15, "Tl 6p": 2, "the rest": 7}, "shares_of_the_highest_filled_state_percent": {"Br 4p": 96, "F 2p": 3, "the rest": 2}, "shares_of_the_lowest_empty_state_percent": {"Tl 6s": 56, "Br 4p": 21, "F 2p": 15, "the rest": 8}}, "ground_state": {"method": "r²SCAN+rVV10", "program": "our DFT code", "energy_above_hull_meV_per_atom": 58, "magnetic_order": "none"}, "run_times": {"this_property": ["Our DFT code, r²SCAN+rVV10 single point with density of states (8 atoms, 5×5×5 k-mesh, 11×11×11 k-mesh for the density of states): 35 s on 16 vCPUs (Intel Xeon)."]}}